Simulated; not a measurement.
{"formula": "Tm2CdS4", "space_group": "Fd-3m", "property": "an insulator's band gap by Slater's half-occupation idea, a semilocal stand-in for GW", "method": {"name": "the DFT-1/2 method, starting from the crystal as relaxed in r²SCAN", "program": "VASP 6.6.1; Quantum ESPRESSO 7.5 for the free atoms' tabulated potentials", "run_in": "PBEsol-1/2", "in_general": "Ferreira, Marques and Teles's method (2008) adds to PBEsol the change in an atom's potential on losing half an electron, cut off to give the widest gap. It is self-consistent, without spin–orbit coupling. Against Tran and Blaha's measured gaps (2017), ours average 0.3 eV too wide for 32 semiconductors (at worst 1.0), and too narrow for five wide-gap oxides (0.5), seven wide-gap halides (1.0), and copper(I) oxide and halides (0.9). Quantum ESPRESSO's atomic code gives that change in the potential, and VASP the levels. Our own scripts trim the change, add it to the PAW data, choose the shells and radii, and find the band edges.", "caveats": ["Its base functional and its rule for d shells were kept here partly because the alternatives overshot measured gaps further, and this crystal may have been among those compared.", "Our PAW files hold the 4f electrons of Tm in the core, as those of a trivalent ion, so its 4f moments and levels are left out unless a method treats that shell by name."]}, "values": {"band_gap_in_PBEsol-1/2_in_eV": 2.63, "excess_of_the_least_direct_gap_over_the_band_gap_in_PBEsol-1/2_in_eV": 0}, "structure": {"origin_choice": 2, "cell": {"a": 11.113}, "sites": [["Tm", "16c", 0, 0, 0], ["Cd", "8b", 0.375, 0.375, 0.375], ["S", "32e", 0.2422, 0.2422, 0.2422]], "relaxed_in": "r²SCAN", "starting_structure": "a calculated one from the Materials Project"}, "notes_on_the_results": {"notes": ["Band gap in PBEsol-1/2, by VASP, on the structure that r²SCAN gave: 2.63 eV, direct, at Γ.", "In plain PBEsol, the valence top's projection on the atoms' orbitals is 86% S p. Half an electron was taken from S 3p.", "The radius was scanned on a coarser k-mesh, where plain PBEsol gives a gap of 1.00 eV. With S 3p's potential cut off at 1.57, 1.83 and 2.14 Å, the gap is 2.43, 2.62 and 2.42 eV, so 1.83 Å was taken.", "With the correction, the projection is 85% S p at the valence top, and 45% Tm d and 39% Cd s at the conduction bottom.", "Band gap in r²SCAN itself, by our DFT code in the ground state: 1.61 eV, direct, at Γ."]}, "run_times": {"this_calculation": ["VASP, PBEsol-1/2 ground state and band-edge search, with the coarser runs that choose the correction (14 atoms, 3×3×3 k-mesh): 1.8 min on 16 vCPUs (AMD EPYC)."]}}